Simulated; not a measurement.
{"formula": "C12H15NO6", "space_group": "P2_1", "property": "band gap", "method": {"name": "HSE06, without phonons or spin–orbit coupling, but for the values that name the coupling", "program": "dft", "known_error": "In our tests on crystals of molecules or rare-gas atoms, HSE06's gap was 2 to 4.6 eV narrower than our G₀W₀'s and 3.8 narrower than one measured band gap, though 0.3 above one edge of absorption."}, "notes": ["HSE06's band edges were sought on its k-mesh, at points where the ground state's bands lie at or near their edges, and where its own levels pointed to a narrower gap. So a place that symmetry doesn't fix is usually taken from those bands, and is only rough.", "Coordinates of k are in the reciprocal axes of the conventional cell."], "structure": {"cell": {"a": 8.376, "b": 8.913, "c": 8.944, "beta": 114.55}, "sites": [["C", "2a", -0.0087, 0, 0.2712], ["C", "2a", 0.0116, 0.7425, 0.5875], ["C", "2a", 0.1076, 0.6112, 0.2604], ["C", "2a", 0.1084, 0.6125, 0.6832], ["C", "2a", 0.148, 0.3806, 0.1519], ["C", "2a", 0.1622, 0.2538, 0.464], ["C", "2a", 0.1646, 0.0125, 0.3207], ["C", "2a", 0.2694, 0.1396, 0.4239], ["C", "2a", 0.2852, 0.2612, 0.1689], ["C", "2a", 0.3855, 0.2102, 0.3472], ["C", "2a", 0.4161, 0.2735, 0.9709], ["C", "2a", 0.4328, 0.8258, 0.0639], ["H", "2a", -0.0054, 0.5634, 0.2737], ["H", "2a", 0.0819, 0.4051, 0.8006], ["H", "2a", 0.0634, 0.6782, 0.1484], ["H", "2a", 0.0881, 0.8262, 0.5581], ["H", "2a", 0.1865, 0.6778, 0.3676], ["H", "2a", 0.235, 0.3467, 0.5411], ["H", "2a", 0.2166, 0.168, 0.0891], ["H", "2a", 0.2386, 0.9284, 0.288], ["H", "2a", 0.3126, 0.0879, 0.7422], ["H", "2a", 0.3284, 0.8782, 0.9587], ["H", "2a", 0.38, 0.7302, 0.105], ["H", "2a", 0.4562, 0.3055, 0.4226], ["H", "2a", 0.4842, 0.9069, 0.1645], ["H", "2a", 0.4821, 0.1265, 0.3502], ["H", "2a", 0.5134, 0.3819, 0.1922], ["O", "2a", -0.0057, 0.3736, 0.0589], ["O", "2a", 0.2225, 0.4935, 0.2547], ["O", "2a", 0.2664, 0.5963, 0.72], ["O", "2a", 0.2974, 0.1929, 0.8725], ["O", "2a", 0.3149, 0.0061, 0.6644], ["O", "2a", 0.4025, 0.0809, 0.5758], ["N", "2a", 0.4114, 0.3197, 0.1113]], "relaxed_in": "r²SCAN+rVV10", "starting_structure": "a measured one from the Crystallography Open Database"}, "values": {"band_gap_eV": 4.22, "gap_type": "direct", "valence_top_at": "near k = (0.2, 0, 0.2)", "conduction_bottom_at": "near k = (0.2, 0, 0.2)", "least_direct_gap_eV": 4.22, "band_gap_with_spin_orbit_eV": 4.23}, "ground_state": {"method": "r²SCAN+rVV10", "program": "dft", "energy_above_hull_meV_per_atom": 304, "band_gap_eV": 2.92, "magnetic_order": "none"}, "notes_on_the_results": {"notes": ["The valence bands are as high at the zone-boundary point k = (0.5, 0, −0.5), to within 0.01 eV.", "The conduction bands are as low at the zone-boundary point k = (0.5, 0, 0), to within 0.01 eV.", "The gap with spin–orbit coupling is HSE06's, plus the 0.01 eV that the coupling adds to the gap in r²SCAN on this structure."]}, "run_times": {"this_property": ["HSE06 single point with band energies (68 atoms, 20 k-points, bands at 6 k-points): 36 s on 32 vCPUs (AMD EPYC).", "r²SCAN single point, 2 runs (68 atoms): 12 s (16 k-points) and 14 s (72 k-points) on 16 vCPUs.", "r²SCAN single point with band energies, 2 runs (68 atoms, 16 k-points): 32 s (bands at 33 k-points) and 47 s (bands at 70 k-points) on 16 vCPUs (Intel Xeon).", "r²SCAN+SOC single point with band energies (68 atoms, 16 k-points, with a search for the band edges over many further k-points): 3.2 min on 16 vCPUs (Intel Xeon).", "Together these used 99 vCPU-minutes.", "Of these, the runs added for a study of the band edges with spin–orbit coupling (methods run: r²SCAN, r²SCAN+SOC) used 79 vCPU-minutes.", "A calculation may also rest on runs that weren't added for it."]}}